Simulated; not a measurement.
{"formula": "HgCd3Te4", "space_group": "P-43m", "property": "self-trapping of a carrier as a small polaron", "of": {"carrier": "electron"}, "method": {"name": "r²SCAN+rVV10 supercell at one k-point, searched from several distortions in PBEsol, with the carrier's self-interaction avoided by taking its energy from an orbital of the distorted, neutral cell and its forces from a run with a twentieth of it", "program": "VASP 6.6.1, with our DFT code for the permittivities", "known_error": "In 34 cases in oxides and halides, of which only three were free holes, it agreed with measurement on whether a carrier traps itself."}, "notes": ["A starting distortion around a single atom was calculated for Hg and Cd, and for no other element.", "The values leave out spin–orbit coupling.", "The remaining notes are on the crystal's structure and ground state.", "The ground state's two gaps alone don't show whether spin–orbit coupling has inverted the bands.", "Without spin–orbit coupling, a narrow gap in r²SCAN+rVV10 of a compound of Sb, Te, Hg or Tl can be too wide as well as too narrow.", "With spin–orbit coupling a gap in r²SCAN+rVV10 is usually too narrow, unless the bands are inverted, so it needn't be nearer the real one than the gap without."], "caution": "Some of these results are doubtful; see the notes after them.", "values": {"trapping_energy_eV": 0.0}, "structure": {"cell": {"a": 6.519}, "sites": [["Hg", "1a", 0, 0, 0], ["Cd", "3c", 0, 0.5, 0.5], ["Te", "4e", 0.2506, 0.2506, 0.2506]], "relaxed_in": "r²SCAN+rVV10", "starting_structure": "an ordered model of a disordered alloy, made by putting other elements into a structure from the Materials Project or the Crystallography Open Database and relaxing it with the learned potential PET-OMat"}, "ground_state": {"method": "r²SCAN+rVV10", "program": "our DFT code", "energy_above_hull_meV_per_atom": 4, "magnetic_order": "none"}, "notes_on_the_results": {"notes": ["The supercell has 48 atoms, and its images lie 11.3 Å apart. In that cell, at one mean-value k-point, away from Γ, VASP relaxed two starting distortions with PBEsol, in which none bound the electron, and then the likeliest of them with r²SCAN+rVV10. In r²SCAN+rVV10, at that k-point, the undistorted cell's lowest empty orbital is 48% on Te, 45% on Hg and 8% on Cd, counting only what lies within spheres about the atoms, which would miss much of it if it is s-like.", "No self-trapped electron was found. From the likeliest starting structure it spread too far to count as localised in both functionals, even when the forces that it exerts on the atoms were artificially increased. So the trapping energy is given as 0. A large polaron, wider than the cell, isn't ruled out.", "Another form of this crystal is 1 meV per atom lower, so this one may be unstable to a distortion that this supercell can't hold."]}, "run_times": {"this_property": ["Our DFT code, r²SCAN single point, 2 runs (8 atoms): 6 s (32 k-points) and 10 s (128 k-points) on 4 vCPUs (AMD EPYC).", "Our DFT code, r²SCAN single point with band energies, 2 runs (8 atoms, 5×5×5 k-mesh): 9 s (bands at 2 k-points) and 16 s (bands at 36 k-points) on 4 vCPUs (AMD EPYC).", "Our DFT code, r²SCAN DFPT Γ-point phonons, permittivity and Born charges with their ground state (8 atoms, 128 k-points, 128-point k-mesh for the density and further k-points of its own for the field's response): 70 s on 16 vCPUs (AMD EPYC).", "pydefect, finite-size charge corrections: 3 s on 4 vCPUs (AMD EPYC)."]}}